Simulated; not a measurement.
{"formula": "MoTe2", "space_group": "R3m", "property": "infrared spectrum", "method": {"name": "r²SCAN+rVV10, from the harmonic vibrations at Γ and the Born charges, with the response to a field in r²SCAN", "program": "dft", "known_error": "In our tests of r²SCAN on 200 measured infrared and Raman lines of 41 crystals, half of the frequencies were within 1.6% and nine in ten within 7%, soft ones worst, but no intensity was compared with a measurement."}, "notes": ["By symmetry, the optical modes are 2A1 + 2E, seen in both Raman and infrared spectra.", "Only a few kinds of bond are examined in naming a mode's motion, so it may also stretch others.", "The lines are at their harmonic, transverse frequencies. Stability away from Γ wasn't calculated. Intensities are areas, averaged over directions and for a mole of the formula as it's written. A relative one has the largest as 100. Brackets give the direction of the field that is absorbed. Only the main shares of the kinetic energy are given.", "The values leave out spin–orbit coupling.", "The remaining notes are on the crystal's structure and ground state.", "Without spin–orbit coupling, a narrow gap in r²SCAN+rVV10 of a compound of Sb, Te, Hg or Tl can be too wide as well as too narrow."], "values": {"infrared_active_lines": 4, "strongest_line_cm-1": 238, "its_intensity_km_per_mol": 269, "total_intensity_km_per_mol": 296, "highest_polar_longitudinal_frequency_cm-1": 293, "lines": [{"frequency_cm-1": 120, "symmetry": "E (⊥ c)", "relative_intensity": 0, "raman_active": true, "kinetic_energy": "Te 100%"}, {"frequency_cm-1": 178, "symmetry": "A1 (∥ c)", "relative_intensity": 0, "raman_active": true, "kinetic_energy": "Te 100%"}, {"frequency_cm-1": 238, "symmetry": "E (⊥ c)", "relative_intensity": 100, "raman_active": true, "kinetic_energy": "Mo 73%, Te 27%", "motion": "stretches Mo–Te"}, {"frequency_cm-1": 289, "symmetry": "A1 (∥ c)", "relative_intensity": 10, "raman_active": true, "kinetic_energy": "Mo 73%, Te 27%", "motion": "stretches Mo–Te"}]}, "structure": {"cell": {"a": 3.546, "c": 21.336}, "sites": [["Mo", "3a", 0, 0, 0], ["Te", "3a", 0, 0, 0.2494], ["Te", "3a", 0, 0, 0.4174]], "relaxed_in": "r²SCAN+rVV10", "starting_structure": "a calculated one from the Alexandria database"}, "ground_state": {"method": "r²SCAN+rVV10", "program": "dft", "energy_above_hull_meV_per_atom": 0, "magnetic_order": "none"}, "notes_on_the_results": {"notes": ["The Born charges, as means over directions and each element's atoms, are −2.53 for Mo and 1.26 for Te. A line's dipole needn't follow from the mean Born charges, since their principal values run from −3.10 to −1.39 for Mo and from 0.64 to 1.57 for Te."]}, "run_times": {"this_property": ["r²SCAN+rVV10 finite-difference Γ-point phonons with their ground state (3 atoms, 338 k-points): 15 s on 16 vCPUs (AMD EPYC).", "r²SCAN DFPT permittivity and Born charges with their ground state (3 atoms, 338 k-points, further k-points of its own for the field's response): 20 s on 4 vCPUs (AMD EPYC).", "Together these used 5.3 vCPU-minutes."]}}